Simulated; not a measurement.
{"formula": "Zr4C2BiSb", "space_group": "P-6m2", "property": "electric field gradients and quadrupole couplings", "method": {"name": "r²SCAN", "program": "dft", "known_error": "In our tests on 74 crystals, 83 quadrupole couplings of various elements lay typically 10% from the measured ones, and within 25% four times in five, though small ones can be far off."}, "notes": ["The gradients are for atoms at rest. Vzz is the tensor's principal value of largest size. A coupling is the size of eQVzz/h, for the isotope's tabulated quadrupole moment Q (Stone, IAEA, INDC(NDS)-0833, 2021, and for Bi arXiv:2503.19488). A site's number counts its element's sites in the structure's order. The gradients are calculated with harder PAW data than usual, which can change the gradients at elements other than Bi by about a tenth.", "Spin–orbit coupling is left out, which can move the gradients at and beside Bi and Sb. In our tests it moved some heavy elements' by next to nothing, and Bi's in Bi₂Se₃ by over half.", "At Zr1, Zr2, C and Sb, a coarser mesh of k-points may change the gradient by up to a quarter, or by 0.04 × 10²¹ V/m² where it is small."], "structure": {"cell": {"a": 3.469, "c": 14.148}, "sites": [["Zr", "2g", 0, 0, 0.3412], ["Zr", "2h", "1/3", "2/3", 0.1705], ["C", "2i", "2/3", "1/3", 0.2546], ["Bi", "1a", 0, 0, 0], ["Sb", "1d", "1/3", "2/3", 0.5]], "relaxed_in": "r²SCAN", "starting_structure": "a calculated one from the Open Quantum Materials Database"}, "values": {"sites": {"Zr1": {"Vzz_1e21_V_per_m2": 2.38, "asymmetry": 0.0, "isotope": "91Zr", "quadrupole_coupling_size_MHz": 10.1, "highest_NQR_line_MHz": 3.04}, "Zr2": {"Vzz_1e21_V_per_m2": 3.72, "asymmetry": 0.0, "isotope": "91Zr", "quadrupole_coupling_size_MHz": 15.8, "highest_NQR_line_MHz": 4.75}, "C": {"Vzz_1e21_V_per_m2": 0.14, "asymmetry": 0.0}, "Bi": {"Vzz_1e21_V_per_m2": -54.7, "asymmetry": 0.0, "Vzz_axis": "along c", "isotope": "209Bi", "quadrupole_coupling_size_MHz": 558, "highest_NQR_line_MHz": 93.0}, "Sb": {"Vzz_1e21_V_per_m2": -21.2, "asymmetry": 0.0, "isotope": "121Sb", "quadrupole_coupling_size_MHz": 278, "highest_NQR_line_MHz": 83.5}}}, "ground_state": {"method": "r²SCAN", "program": "dft", "energy_above_hull_meV_per_atom": 26, "magnetic_order": "none"}, "notes_on_the_results": {"notes": ["By Löwdin's projections, Bi's p orbital along the axis of Vzz holds 1.35 electrons, and the two across it 1.09 each on average. These counts move charge from anions to cations, so they compare only between sites with like neighbours, and to about 0.03 electron. In our tests such counts followed large changes of a gradient, but not always those of about 10%."]}, "run_times": {"this_property": ["r²SCAN single point with electric field gradients (8 atoms, 3,456 k-points, 800 eV cutoff): 36 s on 16 vCPUs (AMD EPYC).", "r²SCAN single point with electric field gradients (8 atoms, 1,620 k-points, 800 eV cutoff): 64 s on 4 vCPUs (AMD EPYC).", "r²SCAN single point (8 atoms, 784 k-points): 25 s on 4 vCPUs (AMD EPYC).", "Together these used 16 vCPU-minutes."]}}